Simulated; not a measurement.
{"material": "amorphous Zr₇₁Mo₁₉Si₁₀", "family": "amorphous metals", "design": {"base": "Zr", "second": "Mo", "second_percent": 19, "third": "Si", "third_percent": 10, "fourth": null, "fourth_percent": 0}, "nominal_atomic_percent": {"Mo": 19.0, "Si": 10.0, "Zr": 71.0}, "method": "The learned potential PET-MAD-S 1.6 cooled 6 melts of about 100 atoms (starting temperature 2300 to 2600 K) at 26 to 82 K/ps, with its pressure corrected to DFT's, to 45% of their starting temperature, and then to 300 K in a few ps. r²SCAN then relaxed each glass's atoms and volume at 0 K. So fast a quench leaves more disorder than a real glass has, and the composition may really crystallise or unmix. VASP then calculated the cells in r²SCAN at one k-point, without spin. A cell counts as relaxed if no force is over 0.15 eV/Å. For the moduli, our DFT code relaxed the atoms of each cell further, to a tolerance of 0.01 eV/Å, in r²SCAN at one k-point, at VASP's volume and with spin treated as in VASP. In the cells that gave moduli, no atom moved by more than 0.09 Å. Our DFT code then relaxed the atoms again under each of six strains, at ±1%. A cell gives no moduli if an atom then moves by over 0.15 Å. The cells that stay elastic may be stiffer than the others. One k-point is coarse for a metal, so a finer mesh could move the moduli either way. The moduli are Voigt's averages, an upper bound. Neighbours are counted within the mean of their solid-angle shells, and their means are over the atoms. The mean bond length averages each kind of bond's median. The formation energy is from the elements' crystals and molecules, whose runs had their own cutoff and k-meshes, with no correction.", "check_against_measurements": {"summary": "Against measurements on amorphous metals, this method's mean error, and its root-mean-square error in a change, were: density 3% high and 9% (31 cases); Young's modulus 9% low and 17% (58 cases, and 2 with no value). Over amorphous materials of all sorts, they were 1% high and 2% for 50 bond lengths, and 1% high and 13% for 53 coordination numbers. No formation energy or thermal conductivity was compared. Magnetisations were compared almost only for alloys rich in Fe, Co and Ni. The spins start parallel, so a dilute alloy can keep a moment here and really be no ferromagnet, as Co₄₅Y₅₅ did, with 0.12 T. Moduli for which DFT relaxed the atoms under strain, as here, weren't compared with measurements. In those that were, a learned potential proposed how the atoms shift, which relaxes them less fully, and so gives stiffer values. So this record's method is probably further below measured moduli, on average, than that comparison shows.", "properties": {"density": {"bar": "missed, with an error in a change of 9%, against a bar of 5.5% and 80% for predicting no change", "least_change_taken_as_resolved": "10%"}, "Young's modulus": {"bar": "unchecked", "least_change_taken_as_resolved": "22%"}}}, "caution": "Some of these results are doubtful; see the notes after them.", "density_g_per_cm3": {"mean": 6.851, "standard_error": 0.008, "cells": 6}, "youngs_modulus_gpa": {"mean": 76.277, "standard_error": 4.449, "cells": 4}, "mean_coordination": {"mean": 12.253, "standard_error": 0.041, "cells": 6}, "mean_bond_length_angstrom": {"mean": 3.103, "standard_error": 0.004, "cells": 6}, "formation_energy_ev_per_atom": {"mean": -0.066, "standard_error": 0.002, "cells": 6}, "reuss_lower_bound_on_youngs_modulus_gpa": 72.221, "neighbours": {"Mo": {"Mo": {"number": 1.474, "median_distance_angstrom": 2.772}, "Si": {"number": 0.825, "median_distance_angstrom": 2.625}, "Zr": {"number": 9.096, "median_distance_angstrom": 3.023}}, "Si": {"Mo": {"number": 1.567, "median_distance_angstrom": 2.625}, "Si": {"number": 0.1, "median_distance_angstrom": 3.426}, "Zr": {"number": 8.033, "median_distance_angstrom": 2.84}}, "Zr": {"Mo": {"number": 2.434, "median_distance_angstrom": 3.023}, "Si": {"number": 1.131, "median_distance_angstrom": 2.84}, "Zr": {"number": 9.277, "median_distance_angstrom": 3.245}}}, "notes_on_the_results": {"remarks": ["1 of the 6 melts showed Bragg peaks at first, and ended amorphous only when cooled again, faster.", "Cell 2 gave no elastic constants. An atom moved by over 0.15 Å under a strain of 1%, which doesn't count as elastic.", "Cell 3 gave no elastic constants. An atom moved by over 0.15 Å under a strain of 1%, which doesn't count as elastic.", "For Si–Si, over half of the pairs counted lie more than 0.4 Å beyond the sum of their covalent radii, so the figures may take in near contacts as well as bonds."]}, "run_times": ["tight r²SCAN relaxation in our DFT code, 6 runs (100 atoms): 43 to 166 s each on 16 vCPUs (AMD EPYC, Intel Xeon).", "r²SCAN relaxations in our DFT code at a strain of each sign, 27 runs (100 atoms): 74 to 216 s each on 16 vCPUs (AMD EPYC, Intel Xeon)."]}